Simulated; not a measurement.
{"formula": "Li2NpCl6", "space_group": "P4_2/mnm", "property": "electric field gradients and quadrupole couplings", "method": {"name": "r²SCAN+U (U = 1 eV on Np)", "program": "dft", "known_error": "In our tests on 74 crystals, none a known magnet or with a U, 83 quadrupole couplings lay typically 10% from the measured ones, but small ones can be far off, and in four salts with nearly degenerate d orbitals Fe's Mössbauer splittings were mostly 1.6 to 3 times too large."}, "notes": ["The gradients are for atoms at rest. Vzz is the tensor's principal value of largest size. A coupling is the size of eQVzz/h, for the isotope's tabulated quadrupole moment Q (Stone, IAEA, INDC(NDS)-0833, 2021). A site's number counts its element's sites in the structure's order.", "Spin–orbit coupling is left out, which can move the gradients at and beside Np. In our tests it moved some heavy elements' by next to nothing, and Bi's in Bi₂Se₃ by over half.", "The gradients are those of the magnetic state, whose order, uneven filling of the orbitals or slight distortion can give a site a gradient or an asymmetry that the structure's symmetry forbids. Where it makes a site's atoms differ, the largest is given. An NQR line leaves out the hyperfine field of that order, which would split it.", "The remaining notes are on the crystal's structure and ground state.", "The ground state's moments on neptunium are the spins alone, without the orbital moments that spin–orbit coupling brings. The real moments on neptunium, and their order, may be quite different, or they may vanish.", "r²SCAN+U can choose the wrong magnetic order, or give one to a crystal that really has none."], "caution": "Some of these results are doubtful; see the notes after them.", "values": {"sites": {"Li": {"Vzz_1e21_V_per_m2": -0.021, "asymmetry": 0.73, "isotope": "7Li", "quadrupole_coupling_size_MHz": 0.02, "highest_NQR_line_MHz": 0.011}, "Np": {"Vzz_1e21_V_per_m2": null}, "Cl1": {"Vzz_1e21_V_per_m2": 6.53, "asymmetry": 0.55, "Vzz_axis": "at right angles to c (towards a neighbouring Np)", "isotope": "35Cl", "quadrupole_coupling_size_MHz": 12.9, "highest_NQR_line_MHz": 6.76}, "Cl2": {"Vzz_1e21_V_per_m2": -5.29, "asymmetry": 0.96, "Vzz_axis": "at right angles to c", "isotope": "35Cl", "quadrupole_coupling_size_MHz": 10.5, "highest_NQR_line_MHz": 5.97}}}, "structure": {"cell": {"a": 6.169, "c": 11.502}, "sites": [["Li", "4e", 0, 0, 0.3336], ["Np", "2a", 0, 0, 0], ["Cl", "4f", 0.3017, 0.3017, 0], ["Cl", "8j", 0.2997, 0.2997, 0.331]], "relaxed_in": "r²SCAN+U (U = 1 eV on Np)", "starting_structure": "a calculated one from the Alexandria database"}, "ground_state": {"method": "r²SCAN+U", "program": "dft", "energy_above_hull_meV_per_atom": 0, "magnetic_order": "antiferromagnetic", "kind_of_order_is_decided_in_this_method": false}, "notes_on_the_results": {"notes": ["In 10²¹ V/m², Vzz comes out as −11.6 (asymmetry 0.61) at Np. That isn't given as a value, since the f shell may be partly filled, and this calculation can't be relied on for which of its orbitals are filled.", "By Löwdin's projections, Cl1's p orbital along the axis of Vzz holds 1.74 electrons, and the two across it 1.87 each on average; Cl2's p orbital along the axis of Vzz holds 1.87 electrons, and the two across it 1.79 each on average. These counts move charge from anions to cations, so they compare only between sites with like neighbours, and to about 0.03 electron. In our tests an imbalance of under 0.2 electron followed the gradient poorly.", "Where the asymmetry is near 1, Vzz's sign and axis say little.", "The remaining notes are on the crystal's structure and ground state.", "The magnetic order is undecided, since the lowest states are too close to rank with confidence.", "The gap depends on the order: in r²SCAN+U and on the same k-points, another state, with a net moment of 3.0 μB per formula unit, has a gap that is 0.07 eV narrower.", "The electrons with a U may settle in several states, and this is the lowest that a search found in this cell."]}, "run_times": {"this_property": ["r²SCAN+U single point with electric field gradients (36 atoms, 64 k-points, spin-polarised): 2.4 min on 16 vCPUs (Intel Xeon).", "r²SCAN+U single point (36 atoms, 64 k-points, spin-polarised): 3.2 min on 16 vCPUs (Intel Xeon).", "Together these used 90 vCPU-minutes."]}}